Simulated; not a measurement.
{"film": "amorphous In–Ga–Sn–Zn oxide (In:Ga:Sn:Zn = 2:1:1:2)", "defect": "an oxygen vacancy", "series": "Oxygen vacancies in amorphous In–Ga–Sn–Zn oxide (In:Ga:Sn:Zn = 2:1:1:2), from site to site", "method": "Plane-wave PAW DFT in our DFT code, at the one k-point (¼, ¼, ¼) and at the film's own fixed lattice. r²SCAN found the structures, with the middle of a smooth cutoff at 330 eV in the searches and then at 540 eV. HSE06, DD-PBE0 and HISS are single points at those structures, at 510 eV. DD-PBE0 has 1/ε∞ = 0.259 of exact exchange, by the film's calculated ε∞, and HISS is a double range-separated hybrid. An even number of electrons was relaxed without spin, and then tested for a lower magnetic state in r²SCAN, but in the hybrids only at saddles with a narrow gap. \"HSE06, relaxed\" is no single point, but has each structure converged again in HSE06. At each charge DFT relaxed starting structures about the site, and for a full shell that stayed there a learned potential proposed more. The lowest form at the site was taken, which needn't be the lowest in the cell. Where hops were searched, it then settled, step by step, into any lower minimum that it reaches with its electrons kept, either over less than 0.2 eV or, if that minimum is no hop away, by a way no higher than its lowest hop. Values are for the settled form unless they say otherwise. A vacancy lies at that O site of the perfect film which is left over when all O are matched to those by the least movement, so it can move while trapped electrons stay on some of the same metals. An ionised one often settles at another site, and its main level then includes that move. Annealing, which wasn't done, would let an ionised one find lower sites and the glass close up further about it, and so raise its levels. Where no other start held two electrons, some moved metals or an O by 1 to 3 Å to make room for them, and how fast such a form arises is unknown. A formation energy has the Fermi level at the conduction edge, counts O from ½O₂ and H from ½H₂ at rest, and has Kumagai and Oba's correction for a charge's images. A level (q/q′) is the Fermi level at which those charges tie. Levels are counted from the same method's conduction edge in the perfect cell, with its atoms at rest, so a negative one is in the gap and a positive one in the band. That edge is at Γ, from a 2×2×2 mesh. Electrons that spread over more than a quarter of the atoms are the band's, and give no value. Atoms' shares and charges, lengths and harmonic wavenumbers are r²SCAN's. A free energy adds the ideal gas and three modes for each atom that comes or goes, and no other change in the film's vibrations or edges. To see whether the glass itself had relaxed, each full shell's form was undone, with any missing O put back in the best of up to 25 holes. A form one hop away wasn't, and may include such a gain. It's the end of one of the lowest few hops, and others may end lower. A metal counts as bonded to O and to H within 2.65 and 2.45 Å for In, 2.35 and 2.2 Å for Ga, 2.6 and 2.35 Å for Sn and 2.5 and 2.25 Å for Zn. A bond to O is broken or made if it passes that by 0.15 Å on both sides. Coordinates are in Å from the O, the vacant site, the H or the middle of two H.", "film's_making": "The film is modelled by 6 cubic and periodic cells of 145 atoms, with no surface and no hydrogen of their own. They're fully oxidised (In at +3, Ga at +3, Sn at +4, Zn at +2), so no cation dopes them, and they have no carriers. A learned potential cooled each from a melt, at 30 K/ps from 1,900 to 700 K, at no pressure. Its cations began mixed at random, and cells so small can't show whether they would separate. 1 more of this film's cells was dropped for beginning to crystallise. r²SCAN relaxed the cells to zero pressure, though a cube keeps a shear stress, mostly of 1 to 2 GPa, and aged them: it put a vacancy (neutral, and +2) or a proton at each O, or a hydride beside each metal atom, relaxed, undid that and relaxed again, and kept forms that were over 0.04 eV lower with no O–O or metal–metal bond. A wider search can still find lower ones. A sputtered or ALD film isn't made so, and its structure may differ.", "known_errors": "A random sample of defects was repeated, across some tens of amorphous oxides of In or Sn with various other cations. At the same structures, 34 r²SCAN levels differed in VASP by 0.03 eV, and 70 formation energies by 0.05 (root mean squares; 2 and 4% of the gap). From each method's conduction edge, 136 levels lay on average 0.53 eV higher in r²SCAN than in the RPA with G₀W₀'s edge, and 0.38 higher in HSE06 (20 and 14% of G₀W₀'s gap). DD-PBE0's and HISS's differed from the RPA's by 2 and 4% of it (root mean squares), though their gaps are 19 and 23% wider. None of those was a one-electron level, or that of a hydroxyl's own search. The following tests are of the same methods in amorphous In–Ga–Zn oxides, and not in this film. At 34 sites r²SCAN's search was repeated with twice the effort and another seed. Of their 60 forms, 49 kept their energy within 0.05 eV. Seven came out lower, by up to 0.4 eV (about 30% of r²SCAN's gap), and four higher, by up to 0.75. Forms in five compositions were relaxed again in cells eight times as large, in r²SCAN at the lower cutoff and with no new search. Some bare vacancies then gave their electrons to the band, and fell by 0.4 to 1.5 eV (30% of r²SCAN's gap or more), so the small cell can hold forms that a film wouldn't. They were all three neutral ones whose filled level lay within 0.3 eV of the conduction edge, three of 13 from there to 0.7, and seven of nine at +1 within 0.6, but none of 13 deeper forms. With electrons kept at the defect, 39 levels moved by 0.05 eV (root mean square; 4% of that gap), and 81 formation energies by 0.06, but 20 others, in which more than five atoms move over 0.5 Å, by 0.18 (15%). Where the ionised vacancy barely stays at its site, how far it settles depends on the search. ", "lab_check": "Nothing that this method gives for defects in this film has been checked against measurements. Against six measured amorphous oxides with Sn or Mg, HSE06's gaps were on average 31% too narrow, and HISS's and DD-PBE0's 12 and 15% off (root mean squares). What follows is of the same method in oxides of In, Ga and Zn alone. We found no measured thermodynamic level or formation energy of this defect in an amorphous film, so those and their trends with composition are unchecked. In crystalline ZnO, each method makes the vacancy deep, with no stable +1 charge, as is observed. Its filled level's depth there was 32% (1.0 eV) less than its absorption peak's energy in HSE06, which misses our bar of 0.8 eV, and 9 to 11% less in DD-PBE0 and HISS. With no bar set, 53 neutral vacancies' filled levels in amorphous InGaZnO₄ were compared with the mean optical depths of states in two sorts of transistor, which were put down to vacancies only by comparison with DFT. On average HSE06's were 17 and 31% too shallow, DD-PBE0's 36 and 13% too deep, and HISS's within 15%. HSE06's gap of amorphous InGaZnO₄ is 21% under measured ones, and DD-PBE0's and HISS's are 8 to 9% over.", "cell": {"atoms": "In20 Ga10 Sn10 Zn20 O85", "side_Å": 12.06, "film's_density_g/cm³": 6.36}, "site": "cell 2, site 144 (In3), an O that was chosen at random, apart from its cell's others", "that_O_in_the_perfect_film": {"its_metals_(and_how_many_O_each_has)": "In at 2.07 Å (6 O), In at 2.07 Å (5 O), In at 2.09 Å (5 O)", "Bader_charge_e": -1.28, "electron's_potential_energy_over_the_mean_at_O_eV": 0.16, "atoms_within_3.5_Å_xyz": "O 0.00 0.00 0.00; In 1.31 1.49 0.59; In 0.60 -1.16 -1.60; In -1.81 -0.12 1.04; Zn 0.93 -1.98 1.52; O 1.77 -0.12 2.22; O -1.49 -1.27 -2.07; O -0.75 -1.23 2.50; O 0.89 2.59 -1.21; O 0.73 -2.93 -0.28; O -0.20 1.95 2.32; O 2.56 -0.22 -2.03; O -2.22 -2.41 0.55; O -3.45 -0.06 -0.21; O 3.34 0.89 0.35"}, "cell's_gap_eV": {"r²SCAN": 0.99, "HSE06": 2.07, "DD-PBE0": 2.85, "HISS": 2.99, "HSE06, relaxed": 2.17}, "calculated_static_permittivity_in_the_correction": 14.9, "charges": [{"charge": "+2", "starting_structures": "28, of which 4 went to another place or bonding", "film's_change": {"furthest_move": "O by 0.88 Å", "move_over_0.5_Å": "4 O, 3 Zn and 1 Sn", "bonds_broken": "1 In–O, 1 Sn–O and 8 Zn–O", "bonds_made": "3 In–O, 1 Sn–O and 4 Zn–O"}, "atoms_within_3.5_Å_xyz": "O -0.53 1.41 1.69; In 1.44 1.54 0.84; In -2.02 -0.04 1.24; In 0.68 -1.47 -1.87; O -1.35 -0.97 -1.84; O 1.66 -0.41 1.92; O 0.94 2.44 -1.01; Zn 0.95 -2.20 1.50; O -0.84 -1.32 2.37; O 2.35 -0.15 -1.81; O 0.77 -2.92 -0.33; O -3.41 0.01 -0.22; O -2.23 -2.58 0.45", "formation_energy_eV": {"r²SCAN": 2.73, "HSE06": 2.85, "DD-PBE0": 3.55, "HISS": 3.9, "HSE06, relaxed": 2.88}, "of_which_the_images'_correction_in_r²SCAN_eV": 0.2, "a_lower_form_one_hop_away": {"hop": "the vacancy moves", "barrier_in_r²SCAN_eV": 0.82, "formation_energy_eV": {"r²SCAN": 1.97, "HSE06": 1.95, "DD-PBE0": 2.64, "HISS": 2.79, "HSE06, relaxed": 2.0}}}, {"charge": "+1", "starting_structures": "8, of which 4 gave electrons to the conduction band", "trapped_electrons": {"of_the_highest_filled_level": "In with 4 O has 21% (and gains 0.39 e), In with 5 O has 11% (and gains 0.20 e)", "closest_of_those_metals": "In–In at 3.37 Å, against 3.51 in the perfect film"}, "film's_change": {"furthest_move": "O by 0.75 Å", "move_over_0.5_Å": "1 O", "bonds_broken": "1 Sn–O and 1 Zn–O", "bonds_made": "2 In–O"}, "trapped_electrons'_Kohn–Sham_level_eV": {"r²SCAN": -0.35, "HSE06": -0.79, "DD-PBE0": -1.49, "HISS": -1.28, "HSE06, relaxed": -0.86}, "formation_energy_eV": {"r²SCAN": 3.67, "HSE06": 3.7, "DD-PBE0": 4.08, "HISS": 4.57, "HSE06, relaxed": 3.73}, "of_which_the_images'_correction_in_r²SCAN_eV": 0.1}, {"charge": "0", "starting_structures": "35, of which 6 gave electrons to the conduction band", "trapped_electrons": {"of_the_highest_filled_level": "In with 4 O has 21% (and gains 0.68 e), In with 5 O has 13% (and gains 0.40 e)", "closest_of_those_metals": "In–In at 2.91 Å, against 3.51 in the perfect film"}, "film's_change": {"furthest_move": "O by 0.73 Å", "move_over_0.5_Å": "2 O and 1 Sn", "bonds_broken": "1 In–O, 1 Sn–O and 3 Zn–O", "bonds_made": "2 In–O, 1 Sn–O and 1 Zn–O"}, "atoms_within_3.5_Å_xyz": "In 1.22 1.21 0.37; In 0.65 -0.99 -1.44; In -1.85 -0.02 1.20; O -0.45 1.48 1.83; O -1.46 -1.12 -1.98; O 1.73 -0.25 2.14; Zn 0.96 -2.10 1.57; O -0.76 -1.28 2.44; O 0.79 2.57 -1.23; O 0.74 -2.95 -0.21; O -2.21 -2.47 0.55; O -3.36 -0.02 -0.17; O 3.36 0.84 0.33", "trapped_electrons'_Kohn–Sham_level_eV": {"r²SCAN": -0.42, "HSE06": -0.94, "DD-PBE0": -1.66, "HISS": -1.44, "HSE06, relaxed": -1.14}, "formation_energy_eV": {"r²SCAN": 3.46, "HSE06": 3.18, "DD-PBE0": 3.21, "HISS": 3.5, "HSE06, relaxed": 3.16}}], "level_(+2/0)_from_the_conduction_edge_eV": {"r²SCAN": 0.37, "HSE06": 0.17, "DD-PBE0": -0.17, "HISS": -0.2, "HSE06, relaxed": 0.14}, "that_level_with_the_lower_forms_one_hop_away_eV": {"r²SCAN": 0.75, "HSE06": 0.61, "DD-PBE0": 0.28, "HISS": 0.35, "HSE06, relaxed": 0.58}, "stable_charge_at_the_conduction_edge,_before_any_hop": {"r²SCAN": "+2", "HSE06": "+2", "DD-PBE0": "0", "HISS": "0", "HSE06, relaxed": "+2"}, "those_methods_agree_on_it": false, "levels_with_every_charge_at_the_chosen_site_eV": {"(+2/+1)": {"r²SCAN": 0.94, "HSE06": 0.85, "DD-PBE0": 0.53, "HISS": 0.67, "HSE06, relaxed": 0.84}, "(+1/0)": {"r²SCAN": -0.2, "HSE06": -0.52, "DD-PBE0": -0.87, "HISS": -1.07, "HSE06, relaxed": -0.57}}, "correlation_energy_U_there,_the_second_electron's_level_less_the_first's_eV": {"r²SCAN": -1.14, "HSE06": -1.37, "DD-PBE0": -1.4, "HISS": -1.74, "HSE06, relaxed": -1.41}, "notes": ["At charge +2, the film doesn't go back once the defect is undone, but in r²SCAN stays 0.17 eV over where it began.", "At charge +1, in r²SCAN, the highest filled level lies over the conduction edge or within 0.6 eV of it, so in a larger cell the band may take its electrons.", "At charge 0, the film doesn't go back once the defect is undone, but in r²SCAN stays 0.06 eV over where it began.", "In DD-PBE0 and HISS, the other charge is the stable one after that hop."], "note_on_the_runs": "A run of rough relaxations has up to four, with the time of all and the steps of the longest.", "run_times": ["rough r²SCAN relaxations of a search, in our DFT code, 39 runs (144 to 145 atoms): 64 to 2,086 s each on 4 vCPUs (AMD EPYC, AMD EPYC 9755, Intel Xeon).", "relaxations with a learned potential, and not DFT, 2 runs (144 atoms): 5 to 7 s each on one shared H100.", "r²SCAN relaxation and single point, in our DFT code, 6 runs (144 to 145 atoms): 105 to 538 s each on 8 vCPUs (AMD EPYC, AMD EPYC 9755, Intel Xeon).", "single points in HSE06, DD-PBE0, HISS, with the search for lower states, in our DFT code, 4 runs (144 to 145 atoms): 35 to 110 s each on one H100.", "HSE06 relaxation and single point, in our DFT code, 4 runs (144 to 145 atoms): 21 to 49 s each on one H100.", "the molecule O₂ in each method, in our DFT code (2 atoms): 82 s on one H200.", "r²SCAN force constants by finite differences, in our DFT code (145 atoms): 207 s on 8 vCPUs (AMD EPYC 9755).", "single points in r²SCAN, HSE06, DD-PBE0, HISS, with the search for lower states, in our DFT code (145 atoms): 93 s on one H100.", "single points in HSE06, with the search for lower states, in our DFT code (145 atoms): 31 s on one H100."]}